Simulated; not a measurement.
{"formula": "PtIn6Ge2O9", "space_group": "Fm-3m", "property": "point defect", "of": {"defect": "Pt on Ge's site"}, "method": {"name": "r²SCAN supercell at one k-point, searched from several starting structures in PBEsol, corrected for its size, and set against HSE06's band edges", "program": "VASP 6.6.1, with our DFT code for the band edges and the permittivity, and pydefect 0.10.1 for the correction"}, "notes": ["O₂ is taken as no richer than at 1000 K and 1 bar, and all else is at 0 K.", "The remaining notes are on the crystal's structure and ground state.", "The gap of an oxide of Zn, Cd, In or tetravalent Sn in r²SCAN is often half the real one."], "caution": "Some of these results are doubtful; see the notes after them.", "values": {"host_band_gap_eV": 2.55, "stable_charges": [1, 0, -1, -2, -3, -4], "transition_levels": [{"charges": "+1/0", "above_valence_band_eV": null, "below_conduction_band_eV": null}, {"charges": "0/-1", "above_valence_band_eV": null, "below_conduction_band_eV": null}, {"charges": "-1/-2", "above_valence_band_eV": 1.42, "below_conduction_band_eV": 1.13}, {"charges": "-2/-3", "above_valence_band_eV": 1.87, "below_conduction_band_eV": 0.68}, {"charges": "-3/-4", "above_valence_band_eV": 2.17, "below_conduction_band_eV": 0.38}], "formation_energy_with_fermi_level_at_valence_band_top_eV": {"+1": 6.68, "0": null, "-1": 7.68, "-2": 9.1, "-3": 10.96, "-4": 13.13}, "formation_energy_with_fermi_level_in_mid_gap_eV": 6.41, "growth_for_these_energies": {"favours_the_defect": "most", "chemical_potentials_from_elements_at_0_K_eV": {"Pt": -0.45, "Ge": -0.52}, "in_equilibrium_with": ["solid In₂O₃ from the Materials Project", "solid In₂Ge₂O₇ from the Materials Project", "solid Pt₃In₂Ge (structure by analogy)"]}, "opposite_growth": {"chemical_potentials_from_elements_at_0_K_eV": {"Pt": -1.5, "Ge": 0.0}, "in_equilibrium_with": ["elemental Ge", "solid In₂O₃ from the Materials Project"], "adds_to_formation_energy_eV": 1.57}, "unpaired_electrons": {"+1": 1, "0": null, "-1": 1, "-2": null, "-3": 1, "-4": 0}, "capture_of_a_carrier": {"charge_before": -2, "captures": "hole", "zero_phonon_line_eV": 1.42, "relaxation_energy_eV": 0.28, "mean_phonon_energy_meV": 48, "huang_rhys_factor": 5.8, "classical_barrier_to_nonradiative_capture_eV": 1.16, "emission_peak_if_radiative_eV": 1.14, "emission_width_at_300_K_eV": 0.32}}, "structure": {"cell": {"a": 10.1}, "sites": [["Pt", "4a", 0, 0, 0], ["In", "24e", 0.2615, 0, 0], ["Ge", "8c", 0.25, 0.25, 0.25], ["O", "4b", 0.5, 0.5, 0.5], ["O", "32f", 0.3504, 0.3504, 0.3504]], "relaxed_in": "r²SCAN", "starting_structure": "a measured one from the Crystallography Open Database"}, "ground_state": {"method": "r²SCAN", "program": "our DFT code", "energy_above_hull_meV_per_atom": 0, "magnetic_order": "none"}, "notes_on_the_results": {"notes": ["Charges from +2 to −4 were calculated, in a supercell of 72 atoms whose images lie 10.1 Å apart. There, at one mean-value k-point, away from Γ, VASP relaxed 28 defect structures with PBEsol, and then, with r²SCAN, the best at each charge that the defect held. A relaxation stops, often at its first step in the second functional, once it is predicted to gain under 4 meV more in the first or 8 meV in the second, and that gain is counted. One that runs out of steps may have up to 50 meV left. The size correction (after Kumagai and Oba) uses a static permittivity of 18.4.", "Aligned by the mean electrostatic potential, HSE06's valence-band top lies 0.32 eV below r²SCAN's, and its conduction-band bottom 0.22 eV above r²SCAN's, whose gap is 2.01 eV with the supercell's settings. These values leave out spin–orbit coupling, which narrows the ground state's gap by 0.09 eV. Unless it is said below, a deep level stays put while those edges move, so its depth changes by that edge's shift.", "At a charge of +1 the hole has a wide orbital made of the band's own states, so that hole's energy is counted from the valence-band top, and moves with it from r²SCAN to HSE06.", "At a charge of 0, with two unpaired electrons and 43% of the atoms' spin on one Pt, it has 4 O at 1.92 to 2.08 Å, where Ge had 4 O at 1.76 Å, and lies 0.5 Å off the site. At a charge of −1, with one unpaired electron and 61% of the atoms' spin on one Pt, it has 4 O at 1.96 to 2.11 Å, where Ge had 4 O at 1.76 Å, and lies 0.5 Å off the site. At a charge of +1, with one unpaired electron and 45% of the atoms' spin on one Pt and four O, it has 4 O at 1.93 to 1.98 Å, where Ge had 4 O at 1.76 Å, and lies 0.5 Å off the site. At a charge of −2, with two unpaired electrons and 61% of the atoms' spin on one Pt, it has 4 O at 1.99 to 2.18 Å, where Ge had 4 O at 1.76 Å, and lies 0.5 Å off the site. At a charge of −3, with one unpaired electron and 57% of the atoms' spin on one Pt, it has 2 O at 1.98 Å, where Ge had 4 O at 1.76 Å (of which 2 O are now 2.44 Å away), and lies 0.8 Å off the site.", "At a charge of −2 the defect can capture a hole from the valence-band top, which frees 1.42 eV. The atoms then move, by 1.7 amu^½ Å in mass-weighted distance, and give 0.28 eV to phonons, so the emission peaks at 1.14 eV. Of that relaxation, 0.13 eV is the correction for the cell's size, mostly for the ions' polarisation beyond it. The motion and its forces are only those within the cell. By the forces that set off that motion, the phonons' mean energy is 48 meV, and so the Huang–Rhys factor is 5.8. That makes the band 0.27 eV wide at half its height in the cold, and 0.32 eV at 300 K. The two states' parabolas cross 1.2 eV up, which is the classical barrier to capture without light. Any error in HSE06's gap passes into these energies. Stiff modes rule the phonons' mean energy, so the Huang–Rhys factor is a lower bound. The hole is taken from its band's edge, though by this method it first traps itself in this crystal, by perhaps 0.28 eV, which would lower the zero-phonon line by as much. In our tests in GaN, this method's emission peaks were 0.15 to 0.9 eV too low.", "Where Pt has a partly filled d or f shell, its levels are less sure, since r²SCAN misplaces such a shell. The spin isn't settled, since with no unpaired electrons the charge of 0 lies only about 0.02 eV higher than with two; and with no unpaired electrons the charge of −2 lies only about 0.04 eV higher than with two. This method has missed carriers that trap themselves on low-spin Co in its oxides, so it may miss one on Pt here, and a level near a band edge may in truth be deeper.", "These further numbers aren't settled. A state at a charge of +2 isn't counted, since a carrier is too loosely held for this method to be trusted on its energy. If it is counted, then by r²SCAN's own states, at +2, +1, 0, −1, −2, −3 and −4, (+2/+1) lies 0.13 eV above the valence-band top. A carrier in a wide orbital is counted from its band edge there, and moves with it from r²SCAN to HSE06. The energy of so spread a hole depends on the cell. At its one k-point, the perfect crystal's highest filled level lies 0.05 eV below the valence-band top.", "These numbers aren't settled, and are only for information. With the Fermi level at the valence-band top, the formation energy came out at 6.91 eV at a charge of 0. Counted from the valence-band top, the runs put the level (+1/0) at 0.23 eV and the level (0/−1) at 0.77 eV.", "The energy at a charge of 0 and the levels beside it aren't settled, since they turn on whether one of its orbitals shifts with a band edge from r²SCAN to HSE06. Its structure at a charge of −4 isn't described here, and may differ by bonds that are broken or made. Each charge's spin was chosen at a k-point that splits degenerate levels, and in PBEsol unless another came close there, so a higher one may be the true one. An electron that might trap itself beside it wasn't sought. Only the nearest neighbours are listed, so longer bonds may be left out. In such a compound of Pt, HSE06's gap may be too wide as well as too narrow, and the levels' depths err with it. The edges' error also passes into the formation energies of charged states, and of those with a shallow or localised carrier."], "on_the_method": {"known_error": "This sort of defect wasn't checked systematically, but donors' levels deeper than 0.1 eV were 0.4 eV from measured ones on average, and anion vacancies' 0.6 eV; formation energies were 0.5 eV off for Schottky and Frenkel pairs, nearly all in halides, and a like calculation of neutral oxygen vacancies was 0.8 eV off."}}, "run_times": {"this_property": ["Our DFT code, r²SCAN single point (18 atoms, 4×4×4 k-mesh): 7 s on 4 vCPUs (AMD EPYC 9R45).", "Our DFT code, HSE06 single point with band energies (18 atoms, 4×4×4 k-mesh, bands at 1 k-point): 59 s on 16 vCPUs (AMD EPYC).", "Our DFT code, r²SCAN single point with band energies (18 atoms, 4×4×4 k-mesh, bands at 4 k-points): 13 s on 4 vCPUs (Intel Xeon Platinum 8259CL).", "Our DFT code, r²SCAN DFPT Γ-point phonons, permittivity and Born charges with their ground state (18 atoms, 4×4×4 k-mesh, further k-points of its own for the field's response): 40 s on 16 vCPUs (AMD EPYC).", "pydefect, finite-size charge corrections, 32 runs: 2 to 4 s each on 4 vCPUs, summing to 78 s.", "Its runs, timed or not, include those on the perfect crystal, and any on an element, but not those behind its hull of competing phases."]}}